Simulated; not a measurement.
{"formula": "Tb2Ti2O5S2", "space_group": "I4/mmm", "property": "point defect", "of": {"defect": "Ti vacancy"}, "method": {"name": "HSE06 supercell at one k-point, with the atoms held where r²SCAN left them after a search in PBEsol, and corrected for its size", "program": "VASP 6.6.1, with our DFT code for the band gap and the permittivities, and pydefect 0.10.1 for the correction", "known_error": "This sort of defect wasn't checked systematically, but donors' levels deeper than 0.1 eV were 0.3 eV from measured ones on average, and anion vacancies' 0.5 eV; it binds localised holes less deeply than our study in r²SCAN, by up to 2 eV in the widest gaps."}, "notes": ["Charges from +2 to −4 were calculated, in a supercell of 99 atoms whose images lie 11.3 Å apart. There, at one mean-value k-point, away from Γ, VASP relaxed 35 defect structures with PBEsol, and then, with r²SCAN, the best at each charge that the defect held. A relaxation stops, often at its first step in the second functional, once it is predicted to gain under 4 meV more in the first or 8 meV in the second, and that gain is counted. One that runs out of steps may have up to 50 meV left. The size correction (after Kumagai and Oba) uses a static permittivity of 24 to 42 by axis.", "At a charge of −2 or above, the vacancy's holes can bond the anions around it in many ways. So further starting structures brought those anions together, or moved one towards the empty site. The most promising new structures, if any, were also relaxed in r²SCAN, and count where it finds them clearly lower. A still lower one isn't ruled out. A real Tb ion may take a hole itself, and turn tetravalent, so a state or level that has holes on other atoms may not be real.", "Only the nearest neighbours are listed, so longer bonds may be left out.", "The remaining notes are on the crystal's structure and ground state.", "Tb is calculated as trivalent, with its 4f electrons held in the core, so their moment and levels are left out. Its PAW file is pslibrary's, regenerated with an added f projector that was set by agreement with VASP.", "Tb's filled 4f level can really lie above the anions' bands, and narrow the gap greatly."], "caution": "Some of these results are doubtful; see the notes after them.", "values": {"host_band_gap_eV": 1.89, "stable_charges": null, "transition_levels": [{"charges": "+2/0", "above_valence_band_eV": null, "below_conduction_band_eV": null}, {"charges": "0/-4", "above_valence_band_eV": null, "below_conduction_band_eV": null}]}, "structure": {"cell": {"a": 3.778, "c": 22.951}, "sites": [["Tb", "4e", 0, 0, 0.3339], ["Ti", "4e", 0, 0, 0.0783], ["O", "2a", 0, 0, 0], ["O", "8g", 0, 0.5, 0.099], ["S", "4e", 0, 0, 0.2046]], "relaxed_in": "r²SCAN", "starting_structure": "a measured one from the Crystallography Open Database"}, "ground_state": {"method": "r²SCAN", "program": "our DFT code", "energy_above_hull_meV_per_atom": 0, "magnetic_order_without_4f_moments": "none"}, "notes_on_the_results": {"notes": ["VASP then ran HSE06 on five of the defect's structures and on the perfect cell, with the atoms held. Those are the states that were stable in r²SCAN or might become so, and the hybrid hasn't tested any other charge. The valence-band top is the perfect cell's highest level, moved by r²SCAN's step from its k-point to the true top, and the gap of 1.9 eV is HSE06's by our DFT code. The 4f electrons of Tb are held in the core, so any band edge, level or trapping that they would bring is left out.", "As the Fermi level rises through the gap, the defect's charge seems to go from +2 to 0, then −4. (+2/0) isn't settled: at a charge of +1, its electron might trap itself in so polar a crystal, and no distortion that would trap it was calculated. Whatever that state's energy, the charges +2 and 0 cross 0.49 eV above the valence-band top and 1.41 eV below the conduction-band bottom. The charge of 0 may not be stable at all, since the state at a charge of +1 may lie lower. (0/−4) isn't settled: at a charge of −1, a further hole may well be held like the one before it, but this method can't show by how much. The charge of 0 may not be stable at all, since the state at a charge of −2 may lie lower.", "Counting from the valence-band top, the study from r²SCAN's energies, in the same gap, has (+2/−3) unsettled at 0.42 eV; (−3/−4) at 0.46 eV. That study's energy at a charge of −3 isn't plain r²SCAN's, whose self-interaction tends to spread a carrier. The trapped hole's energy is taken from its orbital, as calculated in the same structure without that carrier. Not all of that study's levels are settled.", "At a charge of −4, its 5 nearest O (at first 1.80 to 1.95 Å away) move about 0.15 Å outwards. At a charge of 0, one O atom nearby moves 1.8 Å, and then has 1 S at 1.66 Å, and 4 atoms have between them formed 1 O–S bond of 1.66 Å and 1 S–S bond of 2.12 Å. At a charge of +2, one O atom nearby moves 2.4 Å, and then has 1 S at 1.58 Å, and 5 atoms have between them formed 1 O–S bond of 1.58 Å and 2 S–S bonds of 2.09 to 2.23 Å.", "At a charge of 0, HSE06 leaves a force of 1.1 eV/Å, net of any in the perfect cell, on an atom, so that state might gain up to some tenths of an eV by relaxing. With self-interaction taken out, the study in r²SCAN traps a hole 0.46 eV from the valence-band top, at a charge of −3. Methods can differ by half an eV or more on such a carrier, even on one structure.", "These further numbers aren't settled. By HSE06's own states, at +2, 0, −2, −3 and −4, (−2/−3) lies 1.44 eV inside the valence band, and (0/−4) lies 0.57 eV above the valence-band top. The energy of so spread a hole depends on the cell. At its one k-point, the perfect crystal's highest filled level lies 0.13 eV below the valence-band top, and the hole gains up to 0.09 eV by exchange with itself.", "The study in r²SCAN has these doubts, which the hybrid hasn't tested. With the Fermi level at the valence-band top, Tb on Ti's site and a distant vacancy of Tb together cost 1.1 eV less, so there this vacancy may turn into such a pair.", "The remaining notes are on the crystal's structure and ground state.", "At its size, the gap in r²SCAN is typically 20 to 40% too narrow, by our tests, and can be under half the real one."]}, "run_times": {"this_property": ["Our DFT code, r²SCAN single point (11 atoms, 72 k-points): 11 s on 4 vCPUs (AMD EPYC).", "Our DFT code, HSE06 single point with band energies (11 atoms, 147 k-points, bands at 1 k-point): 84 s on 16 vCPUs (AMD EPYC).", "Our DFT code, r²SCAN single point with band energies (11 atoms, 144 k-points, bands at 4 k-points): 11 s on 4 vCPUs (AMD EPYC).", "Our DFT code, r²SCAN DFPT Γ-point phonons, permittivity and Born charges with their ground state (11 atoms, 128 k-points, 512-point k-mesh for the field's response in a reduced basis, 1,536-point k-mesh for the sum of the electric susceptibility): 8.1 min on 16 vCPUs (AMD EPYC).", "pydefect, finite-size charge corrections, 39 runs: 2 to 4 s each on 4 vCPUs, summing to 1.8 min.", "Its runs, timed or not, include those on the perfect crystal, and the semilocal search for the defect's structures."]}}